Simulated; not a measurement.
{"formula": "CoPt3", "space_group": "Cmmm", "property": "magnetic moments under pressure", "method": {"name": "r²SCAN, from cells of slightly less and more volume with the shape and atoms relaxed, at 0 K", "program": "dft", "known_error": "In our tests of r²SCAN on three strongly magnetic metals, the net moment's fall with pressure was within 12% of the measured one in two of them, but three times too small in YFe₂, and in 29 crystals whose d ln m/d ln V was 1 or more, another meta-GGA found no magnetic order in half, and typically differed by a factor of two in the rest."}, "notes": ["The values leave out spin–orbit coupling.", "The remaining notes are on the crystal's structure and ground state.", "r²SCAN puts the magnetic metals Cr, Fe and Co too low in energy beside many of their compounds, so one that has been made can seem unstable, most of all where that element is among its competing phases.", "r²SCAN can give a metal moments that are too large, or that the real one lacks, and can choose the wrong order."], "values": {"log_moment_slope_with_log_volume": 0.4, "hydrostatic_bulk_modulus_GPa": 243}, "structure": {"cell": {"a": 5.487, "b": 7.686, "c": 2.76}, "sites": [["Co", "2a", 0, 0, 0], ["Pt", "2b", 0.5, 0, 0], ["Pt", "4f", 0.25, 0.25, 0.5]], "relaxed_in": "r²SCAN", "starting_structure": "a calculated one from the Alexandria database"}, "ground_state": {"method": "r²SCAN", "program": "dft", "energy_above_hull_meV_per_atom": 25, "magnetic_order": "ferromagnetic"}, "notes_on_the_results": {"notes": ["With 2% less and more volume (steps of 0.02 in ln V), and the shape and atoms relaxed, in the same magnetic order, the pressure changes by +5.10 and −4.61 GPa, which is a bulk modulus of 243 GPa. Each 1% of volume changes a by 0.35%, b by 0.31% and c by 0.34%.", "The integral of the spin density's size, which is 0.85 μB per atom, changes by −0.85% when squeezed and by +0.73% when stretched, so d ln m/d ln V is 0.40. The net moment changes by −0.024 and +0.020 μB per formula unit.", "The remaining notes are on the crystal's structure and ground state.", "The crystal lies 25 meV per atom above another structure of this formula, a measured one (COD 1524398) in space group Pm-3m."]}, "run_times": {"this_property": ["r²SCAN relaxation in a fixed cell, 8 runs (4 atoms, 3,456 k-points, spin-polarised, 1 step): 15 to 37 s each on 16 vCPUs, summing to 3.3 min."]}}